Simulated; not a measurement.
{"formula": "Hf6Ga2Al", "space_group": "P-62m", "property": "plasma frequency and Fermi velocity", "method": {"name": "r²SCAN", "program": "The DFT code and BoltzTraP2 26.3.1", "known_error": "In our tests on 28 metals, its plasma frequencies missed the measured ones by 13% in the median and were mostly too high, most of all in the magnets Fe and FeSn, at 1.7 and 2.6 times the measured."}, "notes": ["BoltzTraP2 interpolated the bands from 120 irreducible k-points. The sums over the Fermi surface are at 300 K, without spin–orbit coupling. The plasma frequency is Drude's, unscreened. All electrons are taken to have one mean free path λ, which isn't calculated. Correlations that make electrons heavier are left out."], "structure": {"cell": {"a": 7.503, "c": 3.691}, "sites": [["Hf", "3f", 0.2692, 0, 0], ["Hf", "3g", 0.6032, 0, 0.5], ["Ga", "2c", "1/3", "2/3", 0], ["Al", "1b", 0, 0, 0.5]], "relaxed_in": "r²SCAN", "starting_structure": "a calculated one from the Alexandria database"}, "values": {"plasma_frequency_eV": 3.34, "rms_fermi_velocity_1e5_m_per_s": 3.4, "resistivity_times_mean_free_path_1e-16_ohm_m2": 15.8, "lowest_plasma_frequency_eV": 1.91, "highest_plasma_frequency_eV": 5.12, "resistivity_times_mean_free_path_along_best_axis_1e-16_ohm_m2": 6.79, "resistivity_times_mean_free_path_along_worst_axis_1e-16_ohm_m2": 47.0}, "ground_state": {"method": "r²SCAN", "program": "dft", "energy_above_hull_meV_per_atom": 67, "magnetic_order": "none"}, "notes_on_the_results": {"notes": ["The plasma frequency is 1.91 eV in the ab plane and 5.12 along c, with a root mean square of 3.34. On their own k-mesh, these sums have 0.74 states per eV and atom at the Fermi level.", "The resistivity times λ is 47.0 × 10⁻¹⁶ Ω m² in the ab plane and 6.79 along c, with a harmonic mean of 15.8."]}, "run_times": {"this_property": ["r²SCAN single point with band energies (9 atoms, 297 k-points, bands at 49 k-points): 22 s on 4 vCPUs (AMD EPYC).", "r²SCAN single point with band energies, 2 runs (9 atoms, 297 k-points): 13 s (bands at 120 k-points) and 26 s (bands at 320 k-points) on 16 vCPUs (AMD EPYC).", "BoltzTraP2, band interpolation and Boltzmann transport, 2 runs (9 atoms, 8 bands): 4 s (49 irreducible k-points) and 5 s (120 irreducible k-points) on 4 vCPUs (AMD EPYC).", "Together these used 12 vCPU-minutes."]}}